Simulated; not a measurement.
{"formula": "TlFeHfS3", "space_group": "Cmcm", "property": "Bader charges", "method": {"name": "r²SCAN, with Bader's analysis of the density", "program": "our DFT code", "known_error": "In our tests on over 100 crystals, our DFT code's and VASP's mean charges of an element differed by 0.01 e in the median, and by about 0.3 e at most, in perchlorates, where our DFT code's match a calculation with all the electrons."}, "notes": ["A Bader charge is not an oxidation state: in a salt it's usually smaller, and in an alloy it also counts how the atoms share the space.", "Our own script averages the atoms' charges, and gives any maximum of the density on a bond between two like atoms of a non-metal or metalloid to those atoms.", "Electrons between the atoms, as in an electride, count as an atom's unless the density has a maximum there.", "The values leave out spin–orbit coupling.", "The remaining notes are on the crystal's structure and ground state.", "Without a U, r²SCAN can turn an insulating sulfide or selenide with moments into a metal, as r²SCAN did GaV₄S₈ in our tests, though most such metals had no gap in HSE06 either.", "r²SCAN can give a metal moments that are too large, or that the real one lacks, and can choose the wrong order.", "r²SCAN puts the magnetic metals Cr, Fe and Co too low in energy beside many of their compounds, so this crystal's energy above the hull may be too high."], "caution": "The crystal's structure or ground state is in some doubt; see the notes after the results.", "structure": {"cell": {"a": 3.702, "b": 14.403, "c": 9.713}, "sites": [["Tl", "4c", 0, 0.2563, 0.25], ["Fe", "4c", 0, 0.5355, 0.25], ["Hf", "4a", 0, 0, 0], ["S", "4c", 0, 0.9373, 0.25], ["S", "8f", 0, 0.3801, 0.5498]], "relaxed_in": "r²SCAN", "starting_structure": "a calculated one from the Alexandria database"}, "values": {"mean_charges_e": {"Tl": 0.69, "Fe": 0.77, "Hf": 2.09, "S": -1.18}, "mean_basin_volumes_Å3": {"Tl": 28.3, "Fe": 12.1, "Hf": 12.5, "S": 25.5}}, "ground_state": {"method": "r²SCAN", "program": "our DFT code", "energy_above_hull_meV_per_atom": 35, "magnetic_order": "antiferromagnetic", "kind_of_order_is_decided_in_this_method": false}, "notes_on_the_results": {"notes": ["The remaining notes are on the crystal's structure and ground state.", "The magnetic order is undecided, since the lowest states are too close to rank with confidence."]}, "run_times": {"this_property": ["Our DFT code, r²SCAN single point with Bader charges (24 atoms, 270 k-points, spin-polarised): 3.0 min on 16 vCPUs (Intel Xeon)."]}}